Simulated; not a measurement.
{"formula": "NiCoP2O7", "space_group": "C2", "property": "Bader charges", "method": {"name": "r²SCAN+U (U = 2.4 eV on Ni and 2.3 eV on Co), with Bader's analysis of the density", "program": "our DFT code", "known_error": "In our tests on over 100 crystals, our DFT code's and VASP's mean charges of an element differed by 0.01 e in the median, and by about 0.3 e at most, in perchlorates, where our DFT code's match a calculation with all the electrons."}, "notes": ["Sites are numbered by element in the order of the structure's list, and are given only where an element's atoms differ by 0.05 e or more.", "A Bader charge is not an oxidation state: in a salt it's usually smaller, and in an alloy it also counts how the atoms share the space.", "Our own script averages the atoms' charges, and gives any maximum of the density on a bond between two like atoms of a non-metal or metalloid to those atoms.", "The remaining notes are on the crystal's structure and ground state.", "In our tests on oxides, the gap in r²SCAN with a U missed measured ones by 0.5 eV on average, and was about as often too wide as too narrow.", "r²SCAN+U can choose the wrong magnetic order, or give one to a crystal that really has none."], "structure": {"cell": {"a": 6.482, "b": 8.319, "c": 4.476, "beta": 103.02}, "sites": [["Ni", "2a", 0, 0, 0], ["Co", "2a", 0, 0.3722, 0], ["P", "4c", 0.2176, 0.6813, 0.4059], ["O", "2b", 0, 0.6611, 0.5], ["O", "4c", 0.1223, 0.1854, 0.2865], ["O", "4c", 0.2175, 0.8362, 0.2264], ["O", "4c", 0.2354, 0.5313, 0.2165]], "relaxed_in": "r²SCAN+U (U = 2.4 eV on Ni and 2.3 eV on Co)", "starting_structure": "a calculated one from the Open Quantum Materials Database"}, "values": {"mean_charges_e": {"Ni": 1.45, "Co": 1.5, "P": 3.91, "O": -1.54}, "charges_of_unlike_sites_e": {"O1": -1.64, "O2": -1.52, "O3": -1.52, "O4": -1.51}, "mean_basin_volumes_Å3": {"Ni": 9.4, "Co": 10.0, "P": 2.6, "O": 13.3}}, "ground_state": {"method": "r²SCAN+U", "program": "our DFT code", "energy_above_hull_meV_per_atom": 10, "magnetic_order": "antiferromagnetic"}, "run_times": {"this_property": ["Our DFT code, r²SCAN+U single point with Bader charges (22 atoms, 162 k-points, spin-polarised): 49 s on 16 vCPUs (AMD EPYC)."]}}